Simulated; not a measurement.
{"formula": "LuOBr", "space_group": "P4/nmm", "property": "spin–orbit splittings at the band edges", "method": {"name": "r²SCAN with spin–orbit coupling", "program": "dft", "known_error": "In our tests on 11 semiconductors with no atom heavier than tellurium, r²SCAN's split-off energies were typically 5% under the measured ones (in Carrier and Wei, arXiv:cond-mat/0403409), while its gaps are usually too narrow, and its spin splittings have had only one test against measurement (Sakano et al., arXiv:1205.3005)."}, "notes": ["The bands, and so the gap, were made self-consistent with spin–orbit coupling, with no atom moved.", "The crystal has an inversion, which with time reversal keeps every level twofold, so no band's spins are split.", "r²SCAN puts lutetium's filled 4f level too high, so it may form the valence top here or mix into it, where a real crystal's doesn't.", "The remaining notes are on the crystal's structure and ground state.", "A real form can lie above another if it is made at high pressure or temperature. DFT can also misrank two forms, as r²SCAN puts rutile above anatase, and hcp Co above bcc.", "The gap in r²SCAN+rVV10 is typically 20 to 30% too narrow, by our tests."], "structure": {"origin_choice": 2, "cell": {"a": 3.743, "c": 8.298}, "sites": [["Lu", "2c", 0.25, 0.25, 0.1334], ["O", "2a", 0.75, 0.25, 0], ["Br", "2c", 0.25, 0.25, 0.67]], "relaxed_in": "r²SCAN+rVV10", "starting_structure": "a measured one from the Crystallography Open Database"}, "values": {"r²SCAN_gap_without_the_coupling_eV": 4.78, "r²SCAN_gap_with_the_coupling_eV": 4.67, "valence_top_at": "Γ", "conduction_bottom_at": "Γ", "valence_split_off_energy_eV": 0.32, "valence_spin_splitting_meV": 0, "valence_spin_splitting_coefficient_α_eV_Å": 0, "conduction_spin_splitting_meV": 0, "conduction_spin_splitting_coefficient_α_eV_Å": 0}, "ground_state": {"method": "r²SCAN+rVV10", "program": "dft", "energy_above_hull_meV_per_atom": 13, "magnetic_order": "none"}, "notes_on_the_results": {"notes": ["Without the coupling, the valence edge at Γ has three levels within 96 meV. With it, the second pair of levels there lies 62 meV lower than the first, and the third 364 meV lower. That fits one threefold level which the crystal field has split, with a split-off energy of 324 meV, though the levels' orbitals weren't examined.", "Without the coupling, the conduction edge isn't a threefold level that lies clear of the other bands, so it gets no split-off energy.", "The remaining notes are on the crystal's structure and ground state.", "The crystal lies 13 meV per atom above another structure of this formula, one from Alexandria in space group R-3m."]}, "run_times": {"this_property": ["r²SCAN single point, 2 runs (6 atoms): 5 s (72 k-points) and 8 s (294 k-points) on 4 vCPUs (AMD EPYC).", "r²SCAN single point with band energies, 2 runs (6 atoms, 72 k-points): 5 s (bands at 3 k-points) and 9 s (bands at 69 k-points) on 4 vCPUs (AMD EPYC).", "r²SCAN+SOC single point with band energies (6 atoms, 72 k-points, with a search for the band edges over many further k-points): 9 s on 16 vCPUs (AMD EPYC).", "Together these used 4.2 vCPU-minutes."]}}